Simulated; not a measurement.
{"formula": "LaOBr", "space_group": "P4/nmm", "property": "relaxed structure and ground state", "method": {"name": "r²SCAN+D3", "program": "dft", "in_general": "The crystal is relaxed with density functional theory in a plane-wave PAW code, using r²SCAN+D3, with spin. That is r²SCAN, a meta-GGA functional, with the D3(BJ) correction for dispersion forces. DFT starts from a learned potential's guess (PET-MAD or PET-OMat) where that lies near the starting structure, and from the starting structure too where the guess goes far. A few collinear magnetic orders are tried wherever a moment survives, and the relaxation keeps the starting symmetry unless such an order lowers it. All this is at 0 K, for perfectly ordered crystals, without zero-point energy, spin–orbit coupling or a Hubbard U. D3 adds an attraction between pairs of atoms, whose strength goes by their elements and their numbers of neighbours. It is used with Becke–Johnson damping and without its three-body term. D4 has one, but its pair terms differ too, since they depend on charges and have other fitted numbers. In the binding between layers, chains or molecules, that difference outweighed the triples in about half of 38 crystals that we compared. For some elements the pairs' strength can change abruptly with the number of neighbours, which put steps of up to 75 meV per atom in the energies of their measured crystals as we scaled the cells. Such steps turned up with Cr, Mn, Fe, Co, Ni, Ge, Mo, Tc, Ru, Pd, In, Sn, W, Re, Tl and Pb, though seldom with some of them."}, "structure": {"origin_choice": 2, "cell": {"a": 4.144, "c": 7.433}, "sites": [["La", "2c", 0.25, 0.25, 0.1609], ["O", "2a", 0.75, 0.25, 0], ["Br", "2c", 0.25, 0.25, 0.6377]], "relaxed_in": "r²SCAN+D3", "starting_structure": "a measured one from the Crystallography Open Database", "before_relaxation": {"space_group": "P4/nmm", "origin_choice": 2, "cell": {"a": 4.159, "c": 7.392}, "sites": [["La", "2c", 0.25, 0.25, 0.1622], ["O", "2a", 0.75, 0.25, 0], ["Br", "2c", 0.25, 0.25, 0.6349]]}}, "values": {"volume_Å3_per_atom": 21.27, "density_g_per_cm3": 6.11, "formation_energy_eV_per_atom": -3.328, "band_gap_eV": 4.22, "least_direct_gap_eV": 4.22, "magnetic_order": "none"}, "measured": ["Measured at an unlisted temperature: a = 4.159 Å and c = 7.392 Å (Haeuseler and Jung, Materials Research Bulletin 21, 1291, 1986; COD 1530049). The relaxed volume is 0.2% smaller. In the measured cell, the relaxed fractional coordinates put every atom within 0.03 Å of its measured place."], "notes_on_the_results": {"notes": ["Relaxed LaOBr: space group P4/nmm, 6 atoms in the primitive cell, 21.27 Å³ per atom, 6.11 g/cm³", "Neighbours: La has 4 O at 2.39 Å and 5 Br (4 at 3.29 and 1 at 3.54 Å) [1 more Br at 3.89 Å]. O has 4 La at 2.39 Å. Br has 5 La (4 at 3.29 and 1 at 3.54 Å). The shortest La–La distance is 3.78 Å.", "Formation energy: −3.328 eV per atom, from double hcp La (space group P6_3/mmc), O₂ molecules and solid Br₂ (space group Cmce).", "Magnetism: no moments survive from a start with parallel spins.", "Band gap (r²SCAN+D3): 4.22 eV, direct, at Γ."]}, "run_times": {"this_calculation": ["r²SCAN+D3 single point, 2 runs (6 atoms): 6 s (64 k-points, spin-polarised) and 12 s (294 k-points) on 4 vCPUs.", "r²SCAN+D3 relaxation (6 atoms, 64 k-points, 7 steps): 7 s on 4 vCPUs (AMD EPYC).", "r²SCAN+D3 single point with band energies, 2 runs (6 atoms, 64 k-points): 5 s (bands at 3 k-points) and 8 s (bands at 66 k-points) on 4 vCPUs (Intel Xeon).", "s-dftd3, D3 dispersion energies at several volumes (6 atoms): 1 s on 4 vCPUs (Intel Xeon).", "Together these used 2.6 vCPU-minutes."]}}